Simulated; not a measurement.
{"formula": "KLiBeF4", "space_group": "P6_3", "property": "Seebeck coefficient against doping and temperature", "of": {"carriers": "holes"}, "method": {"name": "Boltzmann equation at a constant relaxation time, on HSE06's bands with spin–orbit coupling, as our own script fitted them to its levels and r²SCAN's", "program": "The DFT code and BoltzTraP2 26.3.1", "known_error": "In our only tests with gaps over 1 eV in r²SCAN, on three oxides and TiCoSb, whose gaps reach 2.2 eV, it fell short of all 14 measured coefficients, typically by a third. Our checks add no k-points between the lines that a note describes, so a value can occasionally be off by several times what they show, above all where many bands cross near an edge, as in a supercell."}, "notes": ["Each mass is that of one parabolic band with as many holes and the same conductivity or Seebeck coefficient.", "The values without an axis are for grains of all orientations side by side.", "While one sign of carrier conducts, the coefficient depends on how the relaxation time changes with energy, and not on its length. The second set of values has scattering in proportion to the density of states, which in doped crystals missed measurements by more, nearly always falling short, and sometimes had the wrong sign.", "Doping only moves the Fermi level in the static crystal's bands, which is crude at 10²¹ per cm³. Phonon drag and polarons are left out, and whether the crystal can be so doped or so heated isn't calculated.", "The remaining notes are on the crystal's structure and ground state.", "The gap of a halide in r²SCAN is typically 25 to 35% too narrow, by our tests."], "caution": "Some of these results are doubtful; see the notes after them.", "values": {"net_doping_per_cm3": [1e+18, 1e+19, 1e+20, 1e+21], "seebeck_coefficient_microvolt_per_K": {"300 K": [823, 625, 427, 231], "600 K": [868, 670, 471, 272], "900 K": [898, 699, 501, 302]}, "seebeck_coefficient_with_scattering_by_density_of_states_microvolt_per_K": {"300 K": [759, 561, 365, 189], "600 K": [849, 651, 452, 256], "900 K": [885, 686, 488, 290]}, "seebeck_coefficient_by_axis_microvolt_per_K": {"a": {"300 K": [807, 608, 411, 217], "600 K": [867, 668, 470, 272], "900 K": [911, 713, 515, 317]}, "c": {"300 K": [829, 631, 433, 235], "600 K": [null, null, null, null], "900 K": [null, null, null, null]}}, "conductivity_over_relaxation_time_1e18_per_ohm_m_s": {"300 K": [0.0026, 0.026, 0.25, 2.4], "600 K": [0.0017, 0.017, 0.16, 1.6], "900 K": [0.0012, 0.012, 0.12, null]}, "conductivity_over_relaxation_time_by_axis_1e18_per_ohm_m_s": {"a": {"300 K": [0.001, 0.01, 0.1, 0.91], "600 K": [0.00061, 0.0061, 0.061, 0.58], "900 K": [0.00045, 0.0045, 0.045, 0.44]}, "c": {"300 K": [0.0056, 0.056, 0.56, 5.4], "600 K": [null, null, null, null], "900 K": [null, null, null, null]}}, "fermi_level_below_the_valence_band_top_eV": {"300 K": [-0.18, -0.12, -0.06, 0.0], "600 K": [-0.43, -0.31, -0.19, -0.07], "900 K": [-0.69, -0.51, -0.33, -0.15]}, "conductivity_mass_in_electron_masses": {"300 K": [11, 11, 11, 12], "600 K": [17, 17, 17, 18], "900 K": [24, 24, 24, null]}, "seebeck_mass_in_electron_masses": {"300 K": [13, 13, 13, 12], "600 K": [9.1, 9.1, 9.1, 8.8], "900 K": [7.6, 7.6, 7.6, 7.4]}, "highest_power_factor_over_relaxation_time_1e10_W_per_m_K2_s": {"300 K": 13, "600 K": 12, "900 K": null}, "doping_at_that_power_factor_per_cm3": {"300 K": 1e+21, "600 K": 1e+21, "900 K": null}, "seebeck_coefficient_at_that_power_factor_microvolt_per_K": {"300 K": 231, "600 K": 272, "900 K": null}, "gap_of_these_bands_eV": 9.2}, "structure": {"cell": {"a": 5.016, "c": 8.602}, "sites": [["K", "2a", 0, 0, 0], ["Li", "2b", "1/3", "2/3", 0.1949], ["Be", "2b", "1/3", "2/3", 0.8028], ["F", "2b", "1/3", "2/3", 0.9832], ["F", "6c", 0.0395, 0.6654, 0.7472]], "relaxed_in": "r²SCAN", "starting_structure": "a calculated one from the Materials Project"}, "ground_state": {"method": "r²SCAN", "program": "dft", "energy_above_hull_meV_per_atom": 0, "magnetic_order": "none"}, "notes_on_the_results": {"notes": ["The holes are so heavy that they may hop rather than move in bands, which the calculation assumes.", "The bands are r²SCAN's, corrected by a fit to HSE06's own levels at 40 k-points. Near the edges the fit misses a point that is left out of it by about 1 meV, on average.", "The bands have a gap of 9.20 eV, against a gap of 7.80 eV in r²SCAN with spin–orbit coupling.", "Within 0.3 eV of their top, the valence bands have maxima at A (one valley, in one spin–orbit branch), at A (one valley, 0.02 eV lower), at M (one valley, in one spin–orbit branch, 0.03 eV lower), at A (one valley, in one spin–orbit branch, 0.04 eV lower) and further off at other points. Valleys with a barrier of under 15 meV between them count as one. Where the coupling parts the spins, a valley that is named for a point may lie beside it. Where two bands cross, the interpolation can make the crossing look like a valley.", "The sums count the calculated bands' states within 1.2 eV of the band edges, with BoltzTraP2's limit on the Fermi function's argument (fd._FD_XMAX) set to 60. For the second set, our script finds the mean squared velocity at each energy in bins of 0.005 meV, on up to eight randomly shifted k-meshes.", "BoltzTraP2 interpolated the bands from 187 k-points that symmetry leaves distinct, and misses further points near the edges by about 1 meV. The crystal's lattice planes lie up to 8.6 Å apart, so each k-point near a band edge was put on a line of 20 across the zone, at right angles to those planes. As a check, the sums were repeated with lines of half as many, and with a Fourier series that is smoother from one line to the next, each time with other random shifts. That changes the given tables of Seebeck coefficients and conductivities by 5% or less, with a coefficient's size taken as at least 86 μV/K and at most 500. Any that it changes by over 5%, or doesn't give, is null, as is an axis's coefficient wherever its conductivity is. So is any mass or power factor that rests on one, or itself changes by over 10%, or whose best doping isn't settled.", "The highest power factor is sought among the dopings of 10¹⁷ to 10²¹ per cm³ that give the coefficient the carriers' own sign, and leave the Fermi level within 0.5 eV of the gap. At 300 and 600 K it is still rising at one of those limits."]}, "run_times": {"this_property": ["r²SCAN+SOC single point with band energies, 3 runs (14 atoms, 75 k-points): from 11 s (bands at 8 k-points) to 25 s (bands at 43 k-points) on 16 vCPUs (Intel Xeon), summing to 54 s.", "Gaussian-process model of a hybrid's correction to the bands, 3 runs: 1 to 2 s each on 4 vCPUs (AMD EPYC), summing to 4 s.", "HSE06+SOC single point with band energies, 2 runs (14 atoms, 32 k-points, light settings): 3.3 min (bands at 14 k-points) and 6.1 min (bands at 18 k-points) on 16 vCPUs (Intel Xeon).", "r²SCAN+SOC single point with band energies (14 atoms, 75 k-points, bands at 142 k-points): 89 s on 16 vCPUs (Intel Xeon).", "BoltzTraP2, band interpolation and Boltzmann transport, 3 runs (14 atoms, 32 bands): from 45 s (102 irreducible k-points) to 70 s (187 irreducible k-points) on 4 vCPUs (AMD EPYC), summing to 2.8 min.", "BoltzTraP2, band interpolation and search for valleys (14 atoms, 32 bands, 51 irreducible k-points): 3 s on 4 vCPUs (AMD EPYC).", "Together these used 3.3 vCPU-hours."]}}